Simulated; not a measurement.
{"formula": "FeSO4·H2O", "space_group": "C2/c", "property": "the elastic constants, and the bulk, shear and Young's moduli", "method": {"name": "small strains, starting from the crystal as relaxed in r²SCAN+D3", "program": "our DFT code", "run_in": "r²SCAN+D3", "as_run": ["Our DFT code strained the relaxed crystal, in r²SCAN+D3."], "by_quantity": ["bulk modulus: r²SCAN+D3, Hill's mean"], "in_general": "The cell is strained slightly along each independent direction, its atoms are relaxed, and the elastic constants are read from the stresses, in the ground state's own method and magnetic order. The moduli are Hill's means for a dense polycrystal at 0 K. They say how a perfect crystal gives at first, and nothing of when it yields or breaks. Our DFT code, VASP or ABINIT gives the forces and stresses, and our own scripts fit the constants to them. Outside our DFT code they also relax the atoms, and they correct VASP's stress for its cutoff."}, "notes": ["Our DFT code strained the relaxed crystal, in r²SCAN+D3."], "caution": "Some of these results are doubtful; see the notes after them.", "values": {"bulk_modulus_in_GPa": 55, "shear_modulus_in_GPa": 26, "Young's_modulus_in_GPa": 66}, "structure": {"cell": {"a": 6.99, "b": 7.561, "c": 7.546, "beta": 116.31}, "sites": [["Fe", "4c", 0.25, 0.25, 0], ["H", "8f", 0.0848, 0.0305, 0.7059], ["S", "4e", 0, 0.4066, 0.25], ["O", "4e", 0, 0.8938, 0.25], ["O", "8f", 0.0139, 0.2967, 0.0959], ["O", "8f", 0.1926, 0.4772, 0.8388]], "relaxed_in": "r²SCAN+D3", "starting_structure": "a measured one from the Crystallography Open Database"}, "notes_on_the_results": {"notes": ["Elastic constants in GPa (atoms relaxed under strains of about 1%, x along a and y in the plane of a and b): C₁₁ = 131, C₁₂ = 62.0, C₁₃ = 37.2, C₂₂ = 78.0, C₂₃ = 28.1, C₃₃ = 72.4, C₄₄ = 25.1, C₅₅ = 34.4, C₆₆ = 28.0, C₁₅ = −25.6, C₂₅ = −2.8, C₃₅ = −1.7, C₄₆ = 7.0.", "A polycrystal, by Hill's mean: bulk modulus 55.4 GPa, shear modulus 25.5 GPa, Young's modulus 66.4 GPa, Poisson's ratio 0.30."], "on_the_method": {"caveats": ["D3's coefficients change steeply with this crystal's size, which may have given it a false cell, energy, modulus or magnetic order."]}}, "run_times": {"this_calculation": ["Our DFT code, r²SCAN+D3 relaxation in a fixed cell for the elastic constants, 9 runs (36 atoms, 56 k-points, spin-polarised): from 46 s (6 steps) to 1.8 min (7 steps) on 16 vCPUs, summing to 10 min."]}}